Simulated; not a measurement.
{"formula": "Pt6AlGe", "space_group": "I-42m", "property": "optical response and colour of a metal", "method": {"name": "r²SCAN", "program": "dft", "known_error": "In our tests on 21 metals, its reflectance near 633 nm missed the measured one by 4 percentage points in the median, but by 19 to 28 in copper, TiN and AuAl₂, and in an earlier test by 38 in VN."}, "notes": ["The spectrum is that of independent particles, without local fields or spin–orbit coupling. The free electrons' damping isn't calculated, but taken as 0.1 eV. The transitions between bands are smeared by 0.1 eV, and their lifetimes, which would smooth peaks and dips, are left out.", "A reflectance is a flat surface's at normal incidence, and the colour is that of its mirror reflection in daylight. They and ε are means over polarisations. The film is free-standing and has that mean ε, and the sunlight is AM1.5G. The sphere is far smaller than the wavelength, and a value for a range is a mean over photon energy.", "The lowest plasmon is taken as the first energy at which ε₁ rises through zero with an ε₂ under 2, or under 5 if that zero is sharp."], "caution": "The crystal's structure or ground state is in some doubt; see the notes after the results.", "structure": {"cell": {"a": 5.499, "c": 7.947}, "sites": [["Pt", "4c", 0, 0.5, 0], ["Pt", "8i", 0.1976, 0.1976, 0.2546], ["Al", "2a", 0, 0, 0], ["Ge", "2b", 0, 0, 0.5]], "relaxed_in": "r²SCAN", "starting_structure": "a calculated one, made by putting other elements into a structure from the Materials Project or the Crystallography Open Database and relaxing it with the learned potential PET-OMat"}, "values": {"unscreened_plasma_energy_of_free_electrons_eV": 3.31, "least_unscreened_plasma_energy_over_polarisations_eV": 3.02, "polarisation_of_plasmon_and_onset": "across c", "lowest_plasmon_eV": null, "interband_onset_eV": null, "reflectance_percent": {"450 nm": 59, "550 nm": 58, "633 nm": 58, "650 nm": 58}, "permittivity_at_633_nm": {"ε1": 5.9, "ε2": 30}, "interband_ε2": {"0.5 eV": 28, "0.75 eV": 35, "1 eV": 37, "1.25 eV": 33, "1.5 eV": 29, "2 eV": 30, "3 eV": 18, "5 eV": 7.9}, "colour_CIELAB": {"L*": 81, "a*": 0, "b*": -1, "C*": 1}, "sunlight_absorbed_by_an_opaque_piece_percent": 42, "daylight_through_a_10_nm_film_percent": 15, "width_of_hyperbolic_range_eV": 0.0, "absorption_of_a_small_sphere_in_water_um2_per_um3": {"400 to 700 nm": 11, "700 to 1350 nm": 3.6}, "mean_interband_ε2_from_800_to_2500_nm": 33}, "ground_state": {"method": "r²SCAN", "program": "dft", "energy_above_hull_meV_per_atom": 10, "magnetic_order": "none"}, "notes_on_the_results": {"notes": ["The free electrons' plasma energy is 3.31 eV (3.4 across c and 3.0 along c). The plasmon is given for light polarised across c, where the crystal conducts best. That polarisation's ε₁ first rises through zero at 0.57 eV, but with an ε₂ of 38 that is too damped to count as a plasmon. That polarisation has no plasmon up to 24 eV.", "Up to 8 eV, the mean ε₂ of the transitions between bands has a local peak of 37 at 0.9 eV. For light polarised across c, the ε₂ of the transitions between bands is already over 1 at 0.3 eV, the lowest energy that is looked at, so no onset is given.", "The absorption of a small sphere of it in water has no strong, clear peak between 0.5 and 5 eV, but rises to 62 μm² per μm³ by 5 eV. The sphere's plasmon needs ε₁ near −3.5 and a small ε₂.", "From 7.55 eV to 8 eV, the highest that is looked at, ε₁ is negative for one polarisation and positive for another, and that is the widest of several such stretches. But to count as hyperbolic it has to be larger in size than ε₂ in both, and no such range is 0.05 eV wide. Within that stretch it comes nearest at 7.88 eV, where ε is −0.37 + 5.9i across c and 0.38 + 6.0i along c.", "The remaining notes are on the crystal's structure and ground state.", "Learned potentials relaxed some other structures of this formula and put them higher, and DFT didn't calculate them, so one may still be lower."]}, "run_times": {"this_property": ["r²SCAN single point with independent-particle optics (8 atoms, 8×8×8 k-mesh, 131 bands, k·p interpolation between the k-points): 92 s on 4 vCPUs (AMD EPYC)."]}}